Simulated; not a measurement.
{"formula": "ScAg", "space_group": "Pm-3m", "property": "relaxed structure and formation energy", "method": {"name": "r²SCAN", "program": "dft", "known_error": "On alloys and other crystals with few anions or none in our tests, it missed measured formation enthalpies by 0.05 eV per atom and volumes by 1.5% on average. Its competing phases and elements may have used any of our builds. Put on one zero, their energies agreed within 0.13 meV per atom in nine of ten, but about one magnetic run in fifty ended in another state."}, "notes": ["The hull is built from a list of measured and predicted phases of these elements, in the same method. Most of those were relaxed by a learned potential and then loosely by DFT, which in a few left the potential's cell as it was.", "In our tests the cohesive energies of 22 transition metals missed by 0.4 eV per atom on average, and a compound carries its elements' errors in proportion.", "The states at the Fermi level are averaged over about 0.1 eV.", "The formation energy is relative to hcp Sc (ferromagnetic in r²SCAN, unlike the real metal; the moments lower that metal by about 40 meV per Sc atom) and fcc Ag.", "Our list of phases has no other structure of this formula, so none was compared."], "values": {"formation_energy_eV_per_atom": -0.266, "energy_above_hull_meV_per_atom": 0, "cohesive_energy_eV_per_atom": 3.71, "band_gap_eV": 0.0, "states_at_fermi_level_per_eV_per_atom": 0.68, "unenhanced_sommerfeld_coefficient_mJ_per_K2_per_mol_of_atoms": 1.61, "density_g_per_cm3": 6.37, "volume_Å3_per_atom": 19.92, "magnetic_order": "none", "dimensions_of_bonding": 3, "is_polar": false, "nearest_neighbours_Å": {"Sc–Ag": 2.96}, "neighbours": {"Sc": "8 Ag at 2.96 Å and 6 Sc at 3.42 Å", "Ag": "8 Sc at 2.96 Å and 6 Ag at 3.42 Å"}, "lowest_mixture_of_other_formulas": [{"formula": "Sc2Ag", "space_group": "Fd-3m", "share_of_atoms": 0.5, "formation_energy_eV_per_atom": -0.195, "structure_is_from": "Alexandria"}, {"formula": "ScAg2", "space_group": "I4/mmm", "share_of_atoms": 0.5, "formation_energy_eV_per_atom": -0.292, "structure_is_from": "the Materials Project"}], "energy_above_that_mixture_meV_per_atom": -22}, "measured": ["Measured at an unlisted temperature: a = 3.412 Å (Transactions of the Metallurgical Society of AIME 224, 1082, 1962; COD 1509537). The relaxed volume is 0.3% larger.", "The measured enthalpy of formation is −0.272 ± 0.017 eV per atom, taken here to be of the form with space group Pm-3m (quoted by Nepal et al., arXiv:2007.11150, 2020).", "The measured melting point is 1523 K, from the liquidus (Gerbes, thesis, 2002).", "A measured enthalpy of formation is usually for about 298 K, and from the elements in their standard states. It includes zero-point motion and the heat that the compound and its elements take up from 0 K, which a calculated formation energy leaves out.", "Measured: formation enthalpy -52.5 kJ/mol.", "Measured: volume 19.86 Å³/atom (diffraction)."], "structure": {"cell": {"a": 3.415}, "sites": [["Sc", "1a", 0, 0, 0], ["Ag", "1b", 0.5, 0.5, 0.5]], "relaxed_in": "r²SCAN", "before_relaxation": {"source": "a calculated one from the Open Quantum Materials Database", "space_group": "Pmma", "cell": {"a": 4.878, "b": 3.28, "c": 4.951}, "sites": [["Sc", "2e", 0.25, 0, 0.2331], ["Ag", "2f", 0.25, 0.5, 0.7214]]}}, "notes_on_the_results": {"notes": ["DFT reaches this structure both by itself and after a learned potential has taken the relaxation's first steps. No distortion of lower symmetry was looked for, except any that an order of spins or orbitals brings, so the crystal may be unstable against one.", "The crystal's relaxation began in space group Pmma with 4 atoms in the primitive cell, and ended within 0.03 Å of the higher symmetry of space group Pm-3m.", "The relaxed crystal is itself among the listed phases, one from the Materials Project, and the Materials Project or the COD lists a sample in its space group.", "No lower state came from starting with parallel or opposed spins."]}, "run_times": {"relaxation_and_ground_state": ["The learned potential PET-MAD, first guess at the structure, which DFT may not use (4 atoms): 9 s on 4 vCPUs (AMD EPYC).", "r²SCAN single point, 24 runs: from 5 s (4 atoms, 350 k-points, light settings) to 21 s (8 atoms, 6×6×6 k-mesh, spin-polarised, light settings) on 4 vCPUs (AMD EPYC), summing to 3.6 min.", "r²SCAN relaxation, 5 runs: from 5 s (2 atoms, 2,916 k-points, 2 steps) to 14 s (4 atoms, 480 k-points, 6 steps) on 4 vCPUs (AMD EPYC), summing to 51 s.", "r²SCAN relaxation (4 atoms, 2,600 k-points, 5 steps): 17 s on 16 vCPUs (AMD EPYC).", "r²SCAN single point with band energies (2 atoms, 1,024 k-points, bands at 190 k-points): 6 s on 4 vCPUs (AMD EPYC).", "Together these used 23 vCPU-minutes."]}}